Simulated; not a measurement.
{"formula": "C14H12FeN2O6", "space_group": "C2/c", "property": "band gap", "method": {"name": "HSE06, without phonons or spin–orbit coupling", "program": "dft", "known_error": "In our tests on 44 magnetic insulators of 3d metals, HSE06 missed the measured gap, mostly an edge of absorption, by 0.7 eV on average, and was usually too wide."}, "notes": ["Whether the gap is direct is judged in the zone of the magnetic cell, which is twice as large as the crystal's primitive cell and folds its bands.", "Excitations within a partly filled d shell can absorb light far below this gap.", "The remaining notes are on the crystal's structure and ground state.", "r²SCAN+rVV10 can choose the wrong magnetic order, or give one to a crystal that really has none."], "structure": {"cell": {"a": 21.542, "b": 4.922, "c": 12.485, "beta": 92.19}, "sites": [["N", "8f", 0.0922, 0.0598, 0.4307], ["H", "8f", 0.057, 0.3706, 0.3371], ["H", "8f", 0.0897, 0.2766, 0.7563], ["H", "8f", 0.1233, 0.2241, 0.6317], ["H", "8f", 0.1358, 0.2472, 0.0177], ["H", "8f", 0.2329, 0.23, 0.9154], ["H", "8f", 0.2413, 0.1063, 0.2675], ["Fe", "4a", 0, 0, 0], ["C", "8f", 0.0482, 0.5055, 0.627], ["C", "8f", 0.0967, 0.2406, 0.351], ["C", "8f", 0.1048, 0.3792, 0.684], ["C", "8f", 0.1408, 0.1051, 0.9526], ["C", "8f", 0.1491, 0.2614, 0.2898], ["C", "8f", 0.1949, 0.0926, 0.8959], ["C", "8f", 0.1997, 0.0926, 0.3131], ["O", "8f", 0.0062, 0.3411, 0.5988], ["O", "8f", 0.0461, 0.2405, 0.1147], ["O", "8f", 0.1546, 0.4376, 0.2074]], "relaxed_in": "r²SCAN+rVV10", "starting_structure": "a measured one from the Crystallography Open Database"}, "values": {"band_gap_eV": 2.55, "gap_type": "direct", "least_direct_gap_eV": 2.55}, "ground_state": {"method": "r²SCAN+rVV10", "program": "dft", "energy_above_hull_meV_per_atom": 247, "band_gap_eV": 1.11, "magnetic_order": "antiferromagnetic"}, "run_times": {"this_property": ["HSE06 single point with band energies (140 atoms, 4 k-points, bands at 2 k-points, spin-polarised): 3.0 min on 32 vCPUs (AMD EPYC)."]}}